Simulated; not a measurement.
{"formula": "Na3Co2PdO6", "space_group": "C2", "property": "relaxed structure and formation energy", "method": {"name": "r²SCAN+U (U = 2.3 eV on Co)", "program": "dft", "known_error": "On oxides and halides with a U in our tests, it missed measured formation enthalpies by 0.03 eV per atom and volumes by 1% on average. Its competing phases and elements may have used any of our builds. Put on one zero, their energies agreed within 0.13 meV per atom in nine of ten, but about one magnetic run in fifty ended in another state."}, "notes": ["The hull is built from a list of measured and predicted phases of these elements, in the same method. Most of those were relaxed by a learned potential and then loosely by DFT, which in a few left the potential's cell as it was.", "The energies of the metals with a U, and of O₂, F₂ and Cl₂, each have a shift that is fitted to measured formation enthalpies.", "A label such as Na1 counts that element's sites, in the structure's order.", "The formation energy is relative to bcc Na, Co's fitted energy, fcc Pd (ferromagnetic in r²SCAN, unlike the real metal; the moments lower that metal by about 10 meV per Pd atom) and O₂'s fitted energy.", "Our list of phases has no other structure of this formula, so none was compared.", "Its gap is called direct or indirect in the zone of the magnetic cell, which is twice as large as the crystal's primitive cell and folds its bands.", "In our tests on oxides, the gap in r²SCAN with a U missed measured ones by 0.5 eV on average, and was about as often too wide as too narrow.", "r²SCAN+U can choose the wrong magnetic order, or give one to a crystal that really has none.", "With a U, an order of the d orbitals can distort a crystal far more than it really does."], "caution": "Some of these results are doubtful; see the notes after them.", "values": {"formation_energy_eV_per_atom": -1.393, "energy_above_hull_meV_per_atom": 23, "band_gap_eV": 1.62, "gap_is_direct": false, "least_direct_gap_eV": 1.66, "density_g_per_cm3": 5.23, "volume_Å3_per_atom": 10.29, "magnetic_order": "antiferromagnetic", "kind_of_order_is_decided_in_this_method": true, "net_moment_μB_per_formula_unit": 0.0, "dimensions_of_bonding": 3, "is_polar": true, "nearest_neighbours_Å": {"Co–O": 1.96, "Pd–O": 2.03, "Na–O": 2.29}, "neighbours": {"Na1, Na2 and Na3": "6 O at 2.29 to 2.41 Å [NaO₆ octahedron, angles 77 to 103°]", "Co1": "6 O at 2.10 Å [CoO₆ octahedron, angles 81 to 97°]", "Co2": "6 O (4 at 1.96 and 2 at 1.97 Å) [CoO₆ octahedron, angles 84 to 94°]", "Pd": "6 O at 2.03 Å [PdO₆ octahedron, angles 80 to 96°]", "O1, O2 and O3": "2 Co at 1.96 to 2.10 Å, 1 Pd at 2.03 Å and 3 Na at 2.29 to 2.41 Å"}, "shortest_distances_of_other_pairs_Å": {"Na–Na": 2.97, "Co–Co": 3.01, "Co–Pd": 3.01, "Na–Co": 3.13, "Na–Pd": 3.14}, "lowest_mixture_of_other_formulas": [{"formula": "NaCoO2", "space_group": "R-3m", "share_of_atoms": 0.667, "formation_energy_eV_per_atom": -1.532, "structure_is_from": "the Materials Project"}, {"formula": "Na2PdO3", "space_group": "Fddd", "share_of_atoms": 0.2, "formation_energy_eV_per_atom": -1.326, "structure_is_by_analogy": true}, {"formula": "NaPd3O4", "space_group": "Pm-3n", "share_of_atoms": 0.133, "formation_energy_eV_per_atom": -0.965, "structure_is_from": "the Materials Project"}], "energy_above_that_mixture_meV_per_atom": 23}, "structure": {"cell": {"a": 5.222, "b": 9.047, "c": 5.512, "beta": 108.47}, "sites": [["Na", "2a", 0, 0, 0], ["Na", "2a", 0, 0.3284, 0], ["Na", "2a", 0, 0.6642, 0], ["Co", "2b", 0, 0.164, 0.5], ["Co", "2b", 0, 0.8311, 0.5], ["Pd", "2b", 0, 0.4974, 0.5], ["O", "4c", 0.2188, 0.6688, 0.7003], ["O", "4c", 0.2341, 0.9875, 0.7001], ["O", "4c", 0.2482, 0.3361, 0.6991]], "relaxed_in": "r²SCAN+U (U = 2.3 eV on Co)", "before_relaxation": {"source": "a calculated one from the Alexandria database", "space_group": "C2/m", "cell": {"a": 5.327, "b": 8.938, "c": 5.597, "beta": 109.78}, "sites": [["Na", "2a", 0, 0, 0], ["Na", "4g", 0, 0.3362, 0], ["Co", "4h", 0, 0.1654, 0.5], ["Pd", "2d", 0, 0.5, 0.5], ["O", "4i", 0.2015, 0, 0.7043], ["O", "8j", 0.2426, 0.3268, 0.6901]]}}, "notes_on_the_results": {"notes": ["A learned potential took the first steps in at least one of the crystal's relaxations, and DFT finished the one that gave this structure. No distortion of lower symmetry was looked for, except any that an order of spins or orbitals brings, so the crystal may be unstable against one.", "The crystal's relaxation began in space group C2/m with 12 atoms in the primitive cell, and didn't keep that symmetry.", "Through its 6 O, each Na shares edges with 6 Na, 4 Co and 2 Pd, and corners with 4 Co and 2 Pd. Through its 6 O, each Co shares edges with 6 Na, 3 Co and 3 Pd, and corners with 6 Na. Through its 6 O, Pd shares edges with 6 Na and 6 Co, and corners with 6 Na.", "Occupations of the d shells' natural orbitals, out of 1 for each spin, with U = 2.3 eV on Co: Co1, majority 1.00 × 3, 0.99 × 2 and minority 0.99 × 2, 0.13 × 2, 0.04; Co2, 0.99 × 3, 0.32, 0.31 in both spins.", "The electrons with a U may settle in several states, and this is the lowest that a search found in this cell. The orbitals with a U have less symmetry than the starting structure, and the atoms were free to follow.", "In r²SCAN+U, the closest state found with a higher spin on some of its Co lies 319 meV per such Co above the ground state. The balance between spin states depends strongly on the U, so the real crystal may be in another.", "Its low-spin Co has almost no moment, but its two spins fill different mixtures of the d orbitals. This method can give that near a spin crossover, and it may not be real.", "Its competing phases had fewer starts in their searches, so one with Co may have a lower state too, which would raise the energy above the hull."]}, "run_times": {"relaxation_and_ground_state": ["The learned potential PET-OMat, first guess at the structure, which DFT may not use (12 atoms): 13 s on 4 vCPUs (Intel Xeon).", "r²SCAN+U single point, 22 runs: from 21 s (12 atoms, 84 k-points, spin-polarised) to 1.9 min (12 atoms, 80 k-points, spin-polarised) on 4 vCPUs (Intel Xeon), summing to 20 min.", "r²SCAN+U single point, 9 runs: from 11 s (24 atoms, 24 k-points, spin-polarised, light settings) to 34 s (24 atoms, 40 k-points, spin-polarised, light settings) on 16 vCPUs (Intel Xeon), summing to 3.3 min.", "r²SCAN+U search for the lowest filling of the orbitals, 6 runs (spin-polarised, light settings): from 2.0 min to 6.7 min (both of those: 12 atoms, 3×3×3 k-mesh) on 4 vCPUs (Intel Xeon), summing to 25 min.", "r²SCAN+U search for the lowest filling of the orbitals (24 atoms, 18 k-points, spin-polarised, light settings): 85 s on 16 vCPUs (Intel Xeon).", "r²SCAN+U relaxation, 12 runs: from 14 s (12 atoms, 84 k-points, spin-polarised, 2 steps) to 19 min (24 atoms, 400 k-points, spin-polarised, 13 steps) on 16 vCPUs (Intel Xeon), summing to 30 min.", "r²SCAN+U relaxation (12 atoms, 84 k-points, 12 steps): 70 s on 4 vCPUs (Intel Xeon).", "r²SCAN+U single point (12 atoms, 84 k-points, spin-polarised): 73 s on 4 vCPUs (Intel Xeon).", "r²SCAN+U relaxation, 3 runs (12 atoms): from 87 s (336 k-points, 5 steps) to 5.7 min (160 k-points, spin-polarised, 10 steps) on 4 vCPUs (Intel Xeon), summing to 9.0 min.", "r²SCAN+U relaxation, 7 runs (spin-polarised): from 22 s (12 atoms, 80 k-points, 2 steps) to 5.3 min (24 atoms, 168 k-points, 6 steps) on 16 vCPUs (Intel Xeon), summing to 16 min.", "r²SCAN+U single point, 20 runs (spin-polarised): from 11 s (24 atoms, 24 k-points, light settings) to 4.2 min (24 atoms, 168 k-points) on 16 vCPUs (Intel Xeon), summing to 27 min.", "r²SCAN+U single point, 4 runs (12 atoms): from 18 s (80 k-points, light settings) to 2.6 min (100 k-points, spin-polarised) on 4 vCPUs (Intel Xeon), summing to 4.7 min.", "r²SCAN+U single point with band energies, 3 runs (24 atoms, 168 k-points, spin-polarised): from 50 s (bands at 30 k-points) to 2.2 min (bands at 146 k-points) on 16 vCPUs (Intel Xeon), summing to 4.2 min.", "Together these used 26 vCPU-hours."]}}